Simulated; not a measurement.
{"fragment": "SiH2I", "formula": "SiH2I", "face": "Mo(110)", "about": "Part of a network of reactions for the thermal atomic layer deposition of Mo on itself. The slab was cut from the crystal at rev-vdW-DF2's lattice (a = 3.149 Å), and is 6.7 Å thick, with its lowest 50% of atoms held. In rev-vdW-DF2's tests of this slab with Cl, CO and an adatom, a finer k-mesh than the energies' moved an energy of adsorption by up to 0.03 eV (1.5%), a wider cell (where the site was the same) by 0.02 eV (0.8%), and more held layers by 0.02 eV (0.9%), where the percentages are of those energies' mean size. ", "method": "Plane-wave PAW DFT. rev-vdW-DF2 made the structures and vibrations, from starts that learned potentials proposed, and r²SCAN+rVV10, optB88-vdW and RPBE are single points on those structures. optB88-vdW is close kin to rev-vdW-DF2, so their agreement shows little, and RPBE has no dispersion, so it binds large fragments too weakly. A star marks what is adsorbed. Each fragment is alone in its cell on a clean face, where a film that grows is crowded and rough. Energies are electronic, with no zero-point energy unless they say so. The slab is Mo64, with its lowest 32 atoms held, in a cell of 1.12 nm² by 25 Å, with a dipole correction. Its k-mesh is 2×2 shifted for structures and 3×3 for energies, which are extrapolated from a Gaussian smearing of 0.2 eV. Each energy had a search for lower electronic states. rev-vdW-DF2's also tested for a magnet, and the other methods have spin only where it found one. Free molecules and solids were relaxed in rev-vdW-DF2 too, in cells and meshes of their own, and each method has one cutoff for them and the slab. Atoms count as bonded within 1.22 times the sum of their covalent radii plus 0.1 Å, and hollows of different stacking aren't told apart. Wavenumbers are with the slab held still, so by the reduced mass the stretch of a bond to one of its atoms is too low, by up to about half where that atom is much the lighter.", "search": "The learned potential PET-MAD relaxed 40 starts, which were made by docking it at random sites. It then tried 16 changes to the lowest. Another learned potential relaxed 96 more starts. DFT relaxed 3 of the proposed structures.", "known_errors": ["Against 9 binding energies of H, O and small molecules on Ru, Rh and Ir, derived from measurements, the mean absolute error was 0.33 eV (29% of the mean size) in rev-vdW-DF2, 0.49 (43%) in r²SCAN+rVV10, 0.33 (29%) in optB88-vdW and 0.29 (25%) in RPBE. In rev-vdW-DF2, all of them were too strong. RPBE's error is mostly that of NH₃ and two alkanes, which it binds too weakly or not at all. In rev-vdW-DF2, 7 differences between them of over 0.2 eV (0.61 on average) were 25% off, and 100% had the right sign. So rev-vdW-DF2 missed our pass mark (0.2 eV and 25%, with differences under 50% off and 85% right in sign). Trends between faces are barely tested. No measured case had a halogen, a precursor or a large ligand, or was on Mo or a compound.", "A random 75 early fragments were searched again, about three times as hard and from another seed. In rev-vdW-DF2 that found a state over 0.1 eV lower (3% of a mean formation energy) in 6 of them, by at most 0.8 eV. The larger ones among them had had about 50 to 65 starts on PET-MAD, where later ones have 112."], "first_starts_that_became_something_else_on_PET-MAD": {"SiH* + H* + I*": 16, "SiH2* + I*": 10, "2 H* + I* + Si*": 9, "SiI* + 2 H*": 1}, "formation_energy_eV": {"reaction": "SiH4(g) + HI(g) → SiH2I* + 1.5 H2(g)", "rev-vdW-DF2": -2.98, "r²SCAN+rVV10": -3.26, "optB88-vdW": -2.86, "RPBE": -2.31, "range": "0.95 eV, 33% of their mean size (0.40 eV without RPBE)", "signs": "agree"}, "in_rev-vdW-DF2": {"bonded": "Si to 3 Mo; H to 1 Mo (×2)", "bonds_to_the_slab_Å": {"Si1–Mo(s)": [2.5, 2.54, 2.56], "H2–Mo(s)": [1.85], "H3–Mo(s)": [1.86]}, "own_bonds_Å": {"Si1–H2": 1.74, "Si1–H3": 1.69, "Si1–I4": 2.47}, "bader_charge_e": -0.56, "bader_charges_e": {"Si1": 0.95, "H2": -0.5, "H3": -0.54, "I4": -0.46}, "work_function_eV": {"clean": 4.84, "with_it": 4.98}, "d_band_centre_of_the_bonded_atoms_when_clean_eV": -0.21, "largest_move_of_a_slab_atom_Å": 0.12, "wavenumbers_cm-1": "27 28 101 196 220 398 439 539 918 1132 1435 1452", "structure_Å": "Si1 0.00 0.00 1.88; H2 -1.53 0.81 1.91; H3 -0.69 -1.54 1.87; I4 0.36 0.06 4.32; Mo(s) -1.51 1.02 0.07; Mo(s) -0.52 -1.66 0.03; Mo(s) 1.33 0.97 0.00"}, "doubts": ["Some of these results are doubtful; see the notes after them."], "notes_on_the_results": {"doubts": ["In DFT 2 of its 3 starts didn't stay whole, and the lowest of those became SiH* + H* + I*, so this minimum may be a high and short-lived one, whose energy is no guide to how strongly the face binds it."]}, "run_times": ["a search for a fragment's poses with the learned potential PET-MAD (68 atoms): 220 s on 16 vCPUs (AMD EPYC).", "relaxations with a learned potential, and not DFT (68 atoms): 15 s on one shared H100.", "rev-vdW-DF2 relaxation of a slab, 4 runs (64 to 68 atoms): 29 to 457 s each on 16 vCPUs (AMD EPYC, Intel Xeon).", "rev-vdW-DF2 single point on a slab, with a search for lower electronic states, 3 runs (64 to 68 atoms): 20 to 1,176 s each on 16 vCPUs (AMD EPYC, Intel Xeon).", "r²SCAN+rVV10 single point on a slab, with a search for lower electronic states, 2 runs (64 to 68 atoms): 166 to 543 s each on 16 vCPUs (AMD EPYC, Intel Xeon).", "optB88-vdW single point on a slab, with a search for lower electronic states, 2 runs (64 to 68 atoms): 41 to 153 s each on 16 vCPUs (AMD EPYC, Intel Xeon).", "RPBE single point on a slab, with a search for lower electronic states, 2 runs (64 to 68 atoms): 45 to 176 s each on 16 vCPUs (AMD EPYC, Intel Xeon).", "rev-vdW-DF2 force constants of an adsorbate by finite differences in the DFT code (68 atoms): 331 s on 16 vCPUs (AMD EPYC)."]}